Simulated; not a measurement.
{"formula": "TbZn2PN4", "space_group": "I-42m", "property": "relaxed structure and formation energy", "method": {"name": "r²SCAN", "program": "our DFT code", "known_error": "On compounds of trivalent lanthanides with 4f in the core in our tests, it missed measured volumes by 1.5% and five formation enthalpies by 0.1 eV per atom on average. Its competing phases and elements may have used any of our builds. Put on one zero, their energies agreed within 0.13 meV per atom in nine of ten, but about one magnetic run in fifty ended in another state."}, "notes": ["A learned potential took the relaxation's first steps, and DFT finished it. No distortion of lower symmetry was looked for, except any that an order of spins or orbitals brings, so the crystal may be unstable against one.", "The hull is built from a list of measured and predicted phases of these elements, in the same method. Most of those were relaxed by a learned potential and then loosely by DFT, which in a few left the potential's cell as it was.", "Our list of phases has no other structure of this formula, so none was compared.", "Tb is calculated as trivalent, with its 4f electrons held in the core, so their moment and levels are left out. Its PAW file is pslibrary's, regenerated with an added f projector that was set by agreement with VASP.", "Holding 4f in the core leaves false steps in formation energy from one lanthanide to the next. The energy above the hull mostly cancels these steps. A frozen 4f shell overstates the lanthanides' contraction. In our r²SCAN tests against measured cells, insulators' volumes were typically 2% too large with Pr or Nd and 1 to 2% too small with Dy to Tm, against 0.5% too large with Y, La or Lu.", "The gap in r²SCAN is usually too narrow, but the 4f levels that are left out, above all Pr's and Tb's, can really lie inside a wide gap, and make the real one narrower still."], "structure": {"cell": {"a": 5.098, "c": 6.935}, "sites": [["Tb", "2a", 0, 0, 0], ["Zn", "4d", 0, 0.5, 0.25], ["P", "2b", 0, 0, 0.5], ["N", "8i", 0.1919, 0.1919, 0.3693]], "relaxed_in": "r²SCAN", "before_relaxation": {"source": "a calculated one from the Alexandria database", "space_group": "I-42m", "cell": {"a": 5.085, "c": 7.234}, "sites": [["Tb", "2a", 0, 0, 0], ["Zn", "4d", 0, 0.5, 0.25], ["P", "2b", 0, 0, 0.5], ["N", "8i", 0.1939, 0.1939, 0.3741]]}}, "values": {"formation_energy_eV_per_atom": -0.911, "energy_above_hull_meV_per_atom": 0, "band_gap_eV": 2.89, "gap_is_direct": false, "least_direct_gap_eV": 3.35, "density_g_per_cm3": 6.94, "volume_Å3_per_atom": 11.26, "magnetic_order_without_4f_moments": "none", "dimensions_of_bonding": 3, "is_polar": false, "nearest_neighbours_Å": {"P–N": 1.65, "Zn–N": 2.03, "Tb–N": 2.4}, "neighbours": {"Tb": "8 N (4 at 2.40 and 4 at 2.91 Å) and 8 Zn at 3.08 Å", "Zn": "4 N at 2.03 Å and 4 Tb at 3.08 Å", "P": "4 N at 1.65 Å", "N": "1 P at 1.65 Å, 2 Zn at 2.03 Å and 2 Tb at 2.40 and 2.91 Å"}, "shortest_distances_of_other_pairs_Å": {"Zn–Zn": 3.47}, "lowest_mixture_of_other_formulas": [{"formula": "Zn2PN3", "space_group": "Cmc2_1", "share_of_atoms": 0.75, "formation_energy_eV_per_atom": -0.546, "structure_is_from": "the Materials Project"}, {"formula": "TbN", "space_group": "Fm-3m", "share_of_atoms": 0.25, "formation_energy_eV_per_atom": -1.939, "structure_is_from": "the Materials Project"}], "energy_above_that_mixture_meV_per_atom": -16}, "notes_on_the_results": {"notes": ["Through its 8 N, Tb shares edges with 8 Zn and 2 P, and corners with 8 Tb and 4 P. Through its 4 N, Zn shares edges with 4 Tb, and corners with 4 Zn (Zn–N–Zn 126°) and 4 P. Through its 4 N, P shares edges with 2 Tb, and corners with 4 Tb and 8 Zn.", "The formation energy is relative to hcp Tb (taken without spin, though weak 5d moments would lower that metal by about 20 meV per atom in r²SCAN with 4f frozen), hcp Zn, black P (measured enthalpies usually start from red P or else from white P, which lies higher) and N₂ molecules.", "The relaxed crystal is itself among the listed phases, one from Alexandria.", "No moments survive from a start with parallel spins.", "The band gap is indirect, from the zone-boundary point k = (0.5, 0.5, 0) to Γ. The least direct gap lies at the zone-boundary point k = (0, 0, 1). Here k is in the reciprocal axes of the conventional cell."]}, "run_times": {"relaxation_and_ground_state": ["The learned potential PET-OMat, first guess at the structure, which DFT may not use (8 atoms): 6 s on 4 vCPUs (AMD EPYC).", "Our DFT code, r²SCAN single point, 2 runs (8 atoms): 13 s (5×5×5 k-mesh, spin-polarised) and 13 s (432 k-points) on 4 vCPUs (Intel Xeon).", "Our DFT code, r²SCAN relaxation (8 atoms, 5×5×5 k-mesh, 7 steps): 15 s on 4 vCPUs (Intel Xeon).", "Our DFT code, r²SCAN single point with band energies, 2 runs (8 atoms, 5×5×5 k-mesh): 12 s (bands at 10 k-points) and 18 s (bands at 59 k-points) on 4 vCPUs (Intel Xeon).", "Together these used 5.1 vCPU-minutes."]}}